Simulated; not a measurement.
{"formula": "CuTi2S4", "space_group": "Fd-3m", "property": "surface energy and work function", "of": {"face": "(1 1 1)", "termination": "half a plane of Ti, with Cu at 0.72 Å beneath it as cut"}, "method": {"name": "r²SCAN on a slab", "program": "dft", "known_error": "In our r²SCAN tests on four faces of Fe and Ni, work functions were 0.25 to 1.0 eV too low, and Fe's mean surface energy matched measurement; other magnets' are untested."}, "notes": ["Those differ slightly, which adds to the error of any difference between the runs, and can by itself fail a check.", "The slab was started in the crystal's magnetic order, and no other was tried at the face.", "The surface stress is rough: in our test on one face of a metal, it went from 0.8 to 1.9 N/m with the mesh and the thickness.", "The moments are sizes, for each element's outermost atoms, however deep those lie. Each is within a sphere whose radius is about 0.4 of its atom's shortest bond, so a change in that bond at the face changes the value by that alone.", "The cut leaves half of one plane on each side, and a face that ends in a whole plane can have very different values.", "The cut breaks 7.0 Ti–S (2.45 Å) and 4.6 Cu–S (2.24 Å) bonds per nm², for the two new faces together.", "The slab is bare and stoichiometric. A learned potential (PET-OMat) chose its cut and starting positions, from which r²SCAN relaxed it. A reconstruction may have been missed, and no other thickness was tried.", "The remaining notes are on the crystal's structure and ground state.", "Without a U, r²SCAN can turn an insulating sulfide or selenide with moments into a metal, as r²SCAN did GaV₄S₈ in our tests, though most such metals had no gap in HSE06 either."], "caution": "The crystal's structure or ground state is in some doubt; see the notes after the results.", "values": {"surface_energy_J_per_m2": 0.81, "work_function_eV": 4.21, "tensile_surface_stress_averaged_over_directions_N_per_m": -0.9, "outer_atoms_move_out_from_slab_middle_A": {"Ti": -0.51}, "moment_within_spheres_of_topmost_atoms_μB": {"Ti": 0.8}, "their_moment_within_spheres_in_the_crystal_μB": {"Ti": 0.31}}, "structure": {"origin_choice": 2, "cell": {"a": 9.982}, "sites": [["Cu", "8a", 0.125, 0.125, 0.125], ["Ti", "16d", 0.5, 0.5, 0.5], ["S", "32e", 0.2547, 0.2547, 0.2547]], "relaxed_in": "r²SCAN", "starting_structure": "a measured one from the Crystallography Open Database", "slab": {"atoms": 56, "thickness_A": 11.5, "surface_cell": {"a": 7.06, "b": 12.23, "gamma": 90.0}}}, "ground_state": {"method": "r²SCAN", "program": "dft", "energy_above_hull_meV_per_atom": 0, "magnetic_order": "ferromagnetic"}, "notes_on_the_results": {"notes": ["Another cut of this face gives 0.85 J/m², as the mean of its two sides.", "The remaining notes are on the crystal's structure and ground state.", "Only estimates put some other structures of this formula higher, so one may still be lower. They rest partly on a stored DFT result in the DFT code's r²SCAN+rVV10, shifted by a fit to the scale of the DFT code's r²SCAN, and partly on a structure that a learned potential relaxed, and DFT didn't.", "DFT often gives a metal weak moments that the real one lacks, so this one's may not be real."]}, "run_times": {"this_property": ["The learned potential PET-OMat, first guess at the structure, which DFT may not use (14 atoms): 8 s on 4 vCPUs (AMD EPYC).", "The learned potential PET-OMat, screening and relaxations of candidate slabs, 4 runs: from 70 s (at most 96 atoms, 1 face) to 3.6 min (at most 96 atoms, 7 faces) on 16 vCPUs, summing to 9.0 min.", "r²SCAN relaxation in a fixed cell, 4 runs (spin-polarised, cell with vacuum): from 57 s (28 atoms, 36 k-points, 5 steps) to 7.9 min (84 atoms, 18 k-points, 7 steps) on 16 vCPUs (AMD EPYC), summing to 14 min.", "r²SCAN single point, 10 runs (spin-polarised): from 31 s (14 atoms, 768 k-points) to 6.0 min (84 atoms, 32 k-points, cell with vacuum) on 16 vCPUs (AMD EPYC), summing to 22 min.", "r²SCAN relaxation in a fixed cell, with its SCF unconverged (42 atoms, 24 k-points, spin-polarised, cell with vacuum): 43 min on 16 vCPUs (AMD EPYC).", "r²SCAN relaxation in a fixed cell (42 atoms, 24 k-points, spin-polarised, cell with vacuum, 7 steps): 65 min on 32 vCPUs (AMD EPYC).", "Together these used 58 vCPU-hours.", "These runs were for 5 cuts of its faces together."]}}